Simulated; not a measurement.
{"formula": "Ag6Mn3Cl14", "space_group": "P3", "property": "band gap", "method": {"name": "HSE06, without phonons or spin–orbit coupling", "program": "dft", "known_error": "In our tests HSE06 and r²SCAN disagreed on which magnets are half-metals, as on Co₂MnSi and Co₂FeSi, and we have no test of one spin's gap against measurement."}, "notes": ["HSE06 exaggerates a metal's splitting of the spins, and can make a half-metal of one that really has no such gap, or no moments.", "The calculation keeps the crystal's symmetry, so it could miss a gap that needs orbitals or charges to order, or atoms to pair.", "The remaining notes are on the crystal's structure and ground state.", "r²SCAN+U can choose the wrong magnetic order, or give one to a crystal that really has none."], "caution": "The crystal's structure or ground state is in some doubt; see the notes after the results.", "values": {"band_gap_eV": 0.0, "gap_of_one_spin_eV": 4.19, "sizes_of_the_largest_moments_within_atomic_spheres_μB": {"Mn": 4.49, "Ag": 0.16}}, "structure": {"cell": {"a": 10.075, "c": 6.294}, "sites": [["Ag", "3d", 0.0524, 0.4595, 0], ["Ag", "3d", 0.2616, 0.2094, 0.5027], ["Mn", "1a", 0, 0, 0.0825], ["Mn", "1b", "1/3", "2/3", 0.5855], ["Mn", "1c", "2/3", "1/3", 0.5102], ["Cl", "1a", 0, 0, 0.7082], ["Cl", "1b", "1/3", "2/3", 0.2147], ["Cl", "3d", 0.065, 0.2372, 0.2488], ["Cl", "3d", 0.168, 0.7372, 0.7637], ["Cl", "3d", 0.437, 0.1643, 0.744], ["Cl", "3d", 0.493, 0.3882, 0.2756]], "relaxed_in": "r²SCAN+U (U = 1.7 eV on Mn)", "starting_structure": "a calculated one from the Alexandria database"}, "ground_state": {"method": "r²SCAN+U", "program": "dft", "energy_above_hull_meV_per_atom": 45, "band_gap_eV": 0.0, "magnetic_order": "ferromagnetic"}, "notes_on_the_results": {"notes": ["It is a half-metal in HSE06: the minority spin has a gap of 4.19 eV, with the Fermi level about 0.5 eV above the gap's lower edge.", "In r²SCAN+U it is a half-metal too.", "The remaining notes are on the crystal's structure and ground state.", "The Mn ions lie on a symmetry axis and, by a rough count from the net moment, may have their d level partly filled. Uniform strains that split it led to no clearly lower state, but no run started from a Jahn–Teller distortion that alternates from ion to ion. So r²SCAN+U could have missed a gap that needs such a distortion, or an order of the orbitals or charges.", "The ground state's Fermi level lies about 0.3 eV below a gap of about 2.7 eV, with 2 holes between them for every 23 atoms.", "The crystal comes out as a metal with its U, which suits insulators: a U favours moments, and an order of charges or orbitals that would open a gap can be missed."]}, "run_times": {"this_property": ["HSE06 single point with band energies, 2 runs (23 atoms, 36 k-points, bands at 9 k-points, spin-polarised): 1.9 to 2.1 min each on 32 vCPUs (AMD EPYC).", "PBEsol+U single point, 2 runs (23 atoms, 9 k-points, spin-polarised): 8 s each on 4 vCPUs (AMD EPYC).", "PBEsol+U search for the lowest filling of the orbitals (23 atoms, 9 k-points, spin-polarised, light settings): 29 s on 4 vCPUs (AMD EPYC).", "Together these used 2.2 vCPU-hours."]}}